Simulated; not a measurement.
{"material": "amorphous As₃₂Sn₁₃Se₅₅", "family": "selector and phase-change alloys", "design": {"base": "Se", "second": "Sn", "second_percent": 13, "third": "As", "third_percent": 32, "fourth": null, "fourth_percent": 0}, "nominal_atomic_percent": {"As": 32.0, "Se": 55.0, "Sn": 13.0}, "method": "One cell of this glass, which learned potentials quenched from the melt and DFT then relaxed. One cell's values scatter about the glass's. The melts were cooled under a load, which was chosen to bring six trial glasses near their measured densities. So fast a quench leaves more disorder than a real glass has, and the composition may really crystallise or unmix. VASP then calculated the cells in r²SCAN+rVV10 at one k-point, without spin. A cell counts as relaxed if no force is over 0.15 eV/Å. A learned potential proposes how the ions follow a strain or a field, and directions in which it slides are pinned. That can leave one cell's modulus a fifth too high. The moduli are Voigt's averages, an upper bound. Neighbours are counted within 0.4 Å of the sum of their covalent radii but not across four-membered rings, and their means are over the atoms. The mean bond length averages each kind of bond's median. The formation energy is from the elements' crystals and molecules, whose runs had their own cutoff and k-meshes, with no correction. The electrons' responses are plain r²SCAN's. The spectrum is of independent electrons on a finer mesh, with the empty bands raised by HSE06's shift. Tauc's line is fitted where α is 100,000 to 400,000 per cm. The index is at 1550 nm, from that spectrum alone. The index leaves out the defects' absorption, below the Tauc gap or under 0.25 eV in r²SCAN. A nearly gapless cell's index can be a fifth from the others'.", "check_against_measurements": {"summary": "Against measurements on chalcogenide films and glasses, this method's mean error, and its root-mean-square error in a change, were: density 3% low and 4% (32 cases, and 1 with no value); Young's modulus 14% low and 20% (32 cases); index 7% high and 11% (18 cases); dielectric constant κ 4% high and 24% (8 cases, and 2 with no value); Tauc gap 22% low and 29% (27 cases). Over amorphous materials of all sorts, they were 1% high and 2% for 50 bond lengths, and 1% high and 13% for 53 coordination numbers. Between like materials the Tauc gap did no better than predicting no change. There were too few cases to judge dielectric constant κ. No formation energy or thermal conductivity was compared.", "properties": {"density": {"bar": "met", "least_change_taken_as_resolved": "10%"}, "Young's modulus": {"bar": "missed, with an error in a change of 20%, against a bar of 13% and 44% for predicting no change", "least_change_taken_as_resolved": "22%"}, "refractive index": {"bar": "missed, with an error in a change of 11%, against a bar of 3.5% and 22% for predicting no change", "least_change_taken_as_resolved": "13%"}, "mean bond length": {"bar": "missed, with an error in a change of 2.7% among films, against a bar of 2% and 22% for predicting no change", "least_change_taken_as_resolved": "4%"}, "mean coordination number": {"bar": "missed, with an error in a change of 13% (15% among films), against a bar of 10% and 69% for predicting no change", "least_change_taken_as_resolved": "17%"}}, "failed": {"Tauc gap, between like materials": "an error in a change of 29%, against a bar of 9% and 24% for predicting no change"}}, "atoms_in_the_cell": {"As": 32, "Se": 55, "Sn": 13}, "density_g_per_cm3": 4.847, "youngs_modulus_gpa": 19.827, "mean_coordination": 2.66, "mean_bond_length_angstrom": 2.554, "formation_energy_ev_per_atom": -0.12, "bulk_modulus_gpa": 16.47, "shear_modulus_gpa": 7.63, "failures": [], "structure_from_the_learned_potential": {"cubic_cell_side_angstrom": 14.069, "positions_angstrom": {"As": [[5.082, 12.248, 10.437], [4.196, 0.149, 1.734], [1.103, 2.222, 6.274], [7.25, 9.002, 6.654], [8.402, 3.552, 14.009], [8.198, 2.64, 9.281], [10.655, 5.426, 11.983], [0.606, 9.565, 10.043], [12.076, 11.943, 9.319], [8.274, 12.067, 12.358], [12.522, 2.692, 12.629], [8.098, 3.553, 5.746], [11.547, 2.005, 3.282], [12.77, 8.564, 7.386], [9.413, 9.83, 7.476], [1.728, 1.904, 13.268], [2.622, 13.626, 5.024], [3.032, 7.164, 11.259], [10.165, 11.036, 10.891], [5.734, 9.609, 8.53], [10.431, 8.547, 10.563], [4.423, 3.589, 0.837], [1.828, 12.204, 6.975], [3.714, 4.086, 4.408], [10.073, 11.793, 6.067], [4.74, 1.155, 11.793], [0.914, 13.284, 1.089], [2.749, 1.183, 7.891], [3.036, 9.578, 10.604], [13.585, 7.983, 3.066], [6.415, 10.722, 5.106], [8.981, 0.399, 1.221]], "Se": [[11.351, 0.267, 1.611], [6.908, 10.217, 12.497], [3.758, 2.971, 9.053], [8.527, 1.087, 7.474], [0.685, 7.956, 6.237], [6.471, 0.182, 10.438], [7.179, 4.347, 7.88], [2.578, 4.011, 12.499], [10.911, 11.25, 3.846], [3.806, 8.772, 7.417], [11.171, 7.745, 5.68], [5.639, 0.099, 13.853], [13.777, 8.384, 11.953], [11.428, 0.434, 5.12], [11.972, 8.467, 1.398], [3.125, 13.644, 10.956], [10.714, 4.465, 0.111], [0.227, 1.273, 11.494], [5.173, 6.472, 10.498], [10.516, 3.978, 5.929], [13.446, 11.468, 0.65], [2.975, 12.109, 1.617], [7.101, 9.534, 3.132], [6.058, 3.248, 2.645], [10.478, 3.494, 9.488], [9.009, 1.394, 13.074], [0.081, 13.732, 3.277], [3.136, 10.385, 12.863], [0.084, 11.857, 10.548], [5.163, 11.93, 8.071], [2.886, 11.245, 5.038], [7.922, 12.563, 5.411], [7.799, 4.501, 11.912], [6.006, 13.492, 3.066], [13.894, 2.633, 0.589], [13.576, 2.839, 7.908], [13.168, 4.933, 11.926], [4.441, 0.732, 6.246], [7.823, 5.872, 4.883], [1.648, 8.233, 1.803], [10.293, 7.72, 12.837], [11.649, 0.149, 9.705], [8.161, 6.624, 1.309], [13.556, 12.004, 6.584], [1.821, 6.43, 9.316], [9.299, 2.806, 2.878], [4.608, 5.929, 0.498], [12.506, 6.515, 8.705], [9.03, 11.996, 0.621], [2.429, 3.519, 2.346], [13.443, 5.55, 3.029], [4.112, 6.42, 4.243], [1.923, 4.5, 6.06], [8.352, 7.665, 9.89], [8.675, 11.538, 9.099]], "Sn": [[4.214, 6.139, 7.891], [10.023, 8.769, 3.324], [0.915, 9.627, 13.848], [13.797, 11.124, 4.022], [7.275, 7.148, 12.471], [9.988, 5.51, 3.147], [6.172, 5.836, 2.697], [9.917, 5.928, 7.918], [0.945, 5.364, 0.711], [11.106, 1.641, 7.438], [1.359, 3.78, 10.055], [6.299, 11.376, 1.245], [13.329, 5.654, 5.902]]}}, "structure_relaxed_by_dft": {"cubic_cell_side_angstrom": 14.158, "positions_angstrom": {"As": [[5.081, 12.257, 10.433], [4.186, 0.129, 1.656], [1.08, 2.247, 6.418], [7.268, 9.026, 6.683], [8.813, 3.599, 0.255], [8.089, 2.76, 9.348], [10.256, 5.648, 11.948], [0.484, 9.484, 10.159], [12.105, 11.995, 9.276], [8.263, 12.303, 12.469], [12.615, 2.761, 12.576], [8.186, 3.595, 5.781], [11.812, 1.925, 3.331], [12.873, 8.65, 7.46], [9.435, 9.87, 7.541], [1.768, 1.998, 13.419], [2.658, 13.68, 5.061], [3.005, 7.142, 11.333], [10.178, 11.236, 10.901], [5.747, 9.634, 8.557], [10.414, 8.694, 10.66], [4.551, 3.614, 0.783], [1.822, 12.241, 7.004], [3.815, 4.094, 4.366], [10.111, 11.833, 6.146], [4.582, 1.019, 11.88], [0.912, 13.408, 1.042], [2.71, 1.082, 7.972], [2.946, 9.569, 10.628], [13.716, 8.042, 3.128], [6.465, 10.744, 5.109], [9.049, 0.347, 1.376]], "Se": [[11.415, 0.114, 1.786], [6.913, 10.447, 12.588], [3.587, 2.9, 9.221], [8.411, 1.113, 7.617], [0.717, 8.001, 6.334], [6.336, 0.194, 10.445], [7.195, 4.456, 7.832], [2.647, 4.067, 12.588], [11.005, 11.294, 3.934], [3.751, 8.762, 7.558], [11.288, 7.827, 5.73], [5.662, 0.003, 13.889], [13.786, 8.393, 12.129], [11.522, 0.468, 5.27], [12.141, 8.432, 1.387], [3.055, 13.527, 10.998], [11.064, 4.586, 14.043], [0.457, 1.358, 11.503], [5.14, 6.36, 10.602], [10.624, 3.96, 6.054], [13.535, 11.579, 0.629], [2.955, 12.184, 1.564], [7.17, 9.543, 3.141], [6.246, 3.242, 2.5], [10.414, 3.515, 9.587], [9.11, 1.446, 13.353], [0.115, 13.885, 3.231], [3.112, 10.282, 12.934], [0.013, 11.833, 10.533], [5.165, 11.947, 8.065], [2.916, 11.297, 5.093], [7.964, 12.601, 5.464], [8.018, 4.751, 12.131], [5.928, 13.567, 3.076], [13.927, 2.772, 0.519], [13.82, 3.099, 8.111], [13.292, 4.775, 11.515], [4.425, 0.77, 6.32], [8.028, 5.899, 4.866], [1.685, 8.34, 1.897], [10.07, 7.942, 12.943], [11.769, 0.16, 9.681], [8.436, 6.63, 1.336], [13.644, 12.034, 6.558], [1.767, 6.299, 9.405], [9.597, 2.921, 2.808], [4.81, 5.951, 0.463], [12.567, 6.578, 8.758], [9.003, 12.12, 0.644], [2.514, 3.564, 2.284], [13.698, 5.555, 3.123], [4.326, 6.412, 4.27], [2.069, 4.457, 6.046], [8.342, 7.761, 9.939], [8.674, 11.631, 9.088]], "Sn": [[4.201, 6.117, 7.955], [10.117, 8.828, 3.331], [0.871, 9.655, 13.984], [13.867, 11.232, 3.977], [7.159, 7.455, 12.479], [10.275, 5.622, 3.188], [6.379, 5.838, 2.666], [10.008, 6.043, 7.902], [0.991, 5.481, 0.779], [10.97, 1.65, 7.561], [1.283, 3.759, 10.242], [6.219, 11.436, 1.297], [13.483, 5.691, 6.039]]}}, "run_times": ["melt and quench on a learned NEP in LAMMPS, and an anneal on PET-MAD-S 1.6, 6 runs (100 atoms): 1,140 to 1,519 s each on 4 vCPUs (AMD EPYC).", "r²SCAN+rVV10 relaxation in VASP, 6 runs (100 atoms): 601 to 1,956 s each on 16 vCPUs (AMD EPYC, Intel Xeon).", "r²SCAN response to a field in VASP, with no result: 88 s on 16 vCPUs (Intel Xeon).", "r²SCAN+rVV10 elastic constants in VASP, 6 runs (100 atoms): 557 to 1,254 s each on 16 vCPUs (AMD EPYC, Intel Xeon).", "HSE06 levels in VASP, 4 runs (100 atoms): 296 to 360 s each on 16 vCPUs (AMD EPYC).", "r²SCAN optical spectrum in VASP, 4 runs (100 atoms): 447 to 640 s each on 16 vCPUs (AMD EPYC, Intel Xeon).", "r²SCAN response to a field in VASP, 3 runs (100 atoms): 1,189 to 1,711 s each on 16 vCPUs (AMD EPYC, Intel Xeon).", "r²SCAN+rVV10 force constants in VASP, 3 runs (100 atoms): 517 to 718 s each on 16 vCPUs (AMD EPYC, Intel Xeon)."]}